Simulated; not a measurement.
{"formula": "HfS2", "space_group": "R-3m", "property": "point defect", "of": {"defect": "interstitial Hf"}, "method": {"name": "HSE06 supercell at one k-point, with the atoms held where r²SCAN+rVV10 left them after a search in PBEsol, and corrected for its size", "program": "VASP 6.6.1, with our DFT code for the band gap and the permittivities, and pydefect 0.10.1 for the correction", "known_error": "This sort of defect wasn't checked systematically, but donors' levels deeper than 0.1 eV were 0.3 eV from measured ones on average, and anion vacancies' 0.5 eV."}, "notes": ["Charges from +4 to +2 were calculated, in a supercell of 48 atoms whose images lie 9.6 Å apart. There, at one mean-value k-point, away from Γ, VASP relaxed eleven defect structures with PBEsol, and then, with r²SCAN+rVV10, the best at each charge that the defect held. A relaxation stops, often at its first step in the second functional, once it is predicted to gain under 4 meV more in the first or 8 meV in the second, and that gain is counted. One that runs out of steps may have up to 50 meV left. The size correction (after Kumagai and Oba) uses a static permittivity of 5 to 36 by axis.", "Where Hf has a partly filled d or f shell, its levels are less sure, since its structures and spins are r²SCAN's, and a hybrid too can misplace such a shell.", "Only its likeliest places were calculated, so a lower one may have been missed. Only the nearest neighbours are listed, so longer bonds may be left out.", "The remaining notes are on the crystal's structure and ground state.", "The gap in r²SCAN+rVV10 is typically 20 to 30% too narrow, by our tests."], "caution": "Some of these results are doubtful; see the notes after them.", "structure": {"cell": {"a": 3.632, "c": 35.655}, "sites": [["Hf", "6c", 0, 0, 0.0824], ["S", "6c", 0, 0, 0.2106], ["S", "6c", 0, 0, 0.3755]], "relaxed_in": "r²SCAN+rVV10", "starting_structure": "a calculated one from the Alexandria database"}, "values": {"host_band_gap_eV": 1.82, "stable_charges": null, "transition_levels": [{"charges": "+4/+3", "above_valence_band_eV": null, "below_conduction_band_eV": null}, {"charges": "+3/+2", "above_valence_band_eV": null, "below_conduction_band_eV": null}, {"charges": "+2/+1", "above_valence_band_eV": null, "below_conduction_band_eV": null}, {"charges": "+1/0", "above_valence_band_eV": null, "below_conduction_band_eV": null}]}, "ground_state": {"method": "r²SCAN+rVV10", "program": "our DFT code", "energy_above_hull_meV_per_atom": 0, "magnetic_order": "none"}, "notes_on_the_results": {"notes": ["VASP then ran HSE06 on two of the defect's structures and on the perfect cell, with the atoms held. Those are the states that were stable in r²SCAN or might become so, and the hybrid hasn't tested any other charge. The valence-band top is the perfect cell's highest level, moved by r²SCAN's step from its k-point to the true top, and the gap of 1.8 eV is HSE06's by our DFT code. These values leave out spin–orbit coupling, which hardly changes the ground state's gap.", "As the Fermi level rises through the gap, the defect's charge seems to go from +4 to +3, then +2, then +1, then 0. (+4/+3) isn't settled: at a charge of +3, no state was found that holds its electron, but with a calculated band mass of 0.56 free-electron masses that would be bound too tightly for a hydrogen-like model. (+3/+2) isn't settled: at a charge of +3, no state was found that holds its electron, but with a calculated band mass of 0.56 free-electron masses that would be bound too tightly for a hydrogen-like model. (+2/+1) isn't settled: at a charge of +2, a further electron may well be held like the one before it, but this method can't show by how much. (+1/0) isn't settled: at a charge of +1, a further electron may well be held like the one before it, but this method can't show by how much. It isn't known whether the defect can turn negative.", "Counting from the valence-band top, the study from r²SCAN+rVV10's energies, in the same gap, has (+4/+3) not settled; (+3/+2) not settled; (+2/+1) not settled; (+1/0) not settled. Not all of that study's levels are settled.", "At a charge of +4, it has 6 S at 2.53 Å.", "These further numbers aren't settled. By HSE06's own states, at +4 and +3, (+4/+3) lies 0.34 eV inside the conduction band. The energy of so spread an electron depends on the cell. At its one k-point, the perfect crystal's lowest empty level lies 0.27 eV above the conduction-band bottom, and the electron gains up to 0.12 eV by exchange with itself."]}, "run_times": {"this_property": ["Our DFT code, r²SCAN single point, 2 runs (6 atoms): 6 s (100 k-points) and 9 s (338 k-points) on 4 vCPUs (AMD EPYC).", "Our DFT code, r²SCAN single point with band energies, 4 runs (6 atoms): from 6 s (100 k-points, bands at 39 k-points) to 9 s (100 k-points, bands at 61 k-points) on 4 vCPUs (AMD EPYC), summing to 29 s.", "Our DFT code, HSE06 single point with band energies, 2 runs (6 atoms, 128 k-points): 23 s (bands at 1 k-point) and 40 s (bands at 2 k-points) on 16 vCPUs (AMD EPYC).", "Our DFT code, r²SCAN DFPT Γ-point phonons, permittivity and Born charges with their ground state (6 atoms, 128 k-points, further k-points of its own for the field's response): 25 s on 16 vCPUs (AMD EPYC).", "pydefect, finite-size charge corrections, 16 runs: 2 to 3 s each on 4 vCPUs, summing to 41 s.", "Its runs, timed or not, include those on the perfect crystal, and the semilocal search for the defect's structures."]}}